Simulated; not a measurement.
{"material": "amorphous Ge₂₁Se₄₀Te₃₉", "family": "selector and phase-change alloys", "design": {"base": "Se", "second": "Te", "second_percent": 39, "third": "Ge", "third_percent": 21, "fourth": null, "fourth_percent": 0}, "nominal_atomic_percent": {"Ge": 21.0, "Se": 40.0, "Te": 39.0}, "method": "One cell of this glass, which learned potentials quenched from the melt and DFT then relaxed. One cell's values scatter about the glass's. The melts were cooled under a load, which was chosen to bring six trial glasses near their measured densities. So fast a quench leaves more disorder than a real glass has, and the composition may really crystallise or unmix. VASP then calculated the cells in r²SCAN+rVV10 at one k-point, without spin. A cell counts as relaxed if no force is over 0.15 eV/Å. A learned potential proposes how the ions follow a strain or a field, and directions in which it slides are pinned. That can leave one cell's modulus a fifth too high. The moduli are Voigt's averages, an upper bound. Neighbours are counted within 0.4 Å of the sum of their covalent radii but not across four-membered rings, and their means are over the atoms. The mean bond length averages each kind of bond's median. The formation energy is from the elements' crystals and molecules, whose runs had their own cutoff and k-meshes, with no correction. The electrons' responses are plain r²SCAN's. The spectrum is of independent electrons on a finer mesh, with the empty bands raised by HSE06's shift. Tauc's line is fitted where α is 100,000 to 400,000 per cm. The index is at 1550 nm, from that spectrum alone. The index leaves out the defects' absorption, below the Tauc gap or under 0.25 eV in r²SCAN. A nearly gapless cell's index can be a fifth from the others'.", "check_against_measurements": {"summary": "Against measurements on chalcogenide films and glasses, this method's mean error, and its root-mean-square error in a change, were: density 3% low and 4% (32 cases, and 1 with no value); Young's modulus 14% low and 20% (32 cases); index 7% high and 11% (18 cases); dielectric constant κ 4% high and 24% (8 cases, and 2 with no value); Tauc gap 22% low and 29% (27 cases). Over amorphous materials of all sorts, they were 1% high and 2% for 50 bond lengths, and 1% high and 13% for 53 coordination numbers. Between like materials the Tauc gap did no better than predicting no change. There were too few cases to judge dielectric constant κ. No formation energy or thermal conductivity was compared.", "properties": {"density": {"bar": "met", "least_change_taken_as_resolved": "10%"}, "Young's modulus": {"bar": "missed, with an error in a change of 20%, against a bar of 13% and 44% for predicting no change", "least_change_taken_as_resolved": "22%"}, "refractive index": {"bar": "missed, with an error in a change of 11%, against a bar of 3.5% and 22% for predicting no change", "least_change_taken_as_resolved": "13%"}, "mean bond length": {"bar": "missed, with an error in a change of 2.7% among films, against a bar of 2% and 22% for predicting no change", "least_change_taken_as_resolved": "4%"}, "mean coordination number": {"bar": "missed, with an error in a change of 13% (15% among films), against a bar of 10% and 69% for predicting no change", "least_change_taken_as_resolved": "17%"}}, "failed": {"Tauc gap, between like materials": "an error in a change of 29%, against a bar of 9% and 24% for predicting no change"}}, "atoms_in_the_cell": {"Ge": 21, "Se": 40, "Te": 39}, "density_g_per_cm3": 4.848, "youngs_modulus_gpa": 14.602, "mean_coordination": 2.44, "mean_bond_length_angstrom": 2.522, "formation_energy_ev_per_atom": -0.056, "bulk_modulus_gpa": 12.527, "shear_modulus_gpa": 5.591, "failures": [], "structure_from_the_learned_potential": {"cubic_cell_side_angstrom": 14.865, "positions_angstrom": {"Ge": [[2.07, 8.429, 11.024], [5.392, 11.369, 14.15], [4.335, 13.406, 2.273], [0.213, 14.555, 12.733], [2.484, 1.463, 3.75], [3.627, 14.826, 13.919], [8.452, 2.421, 6.213], [13.891, 7.583, 4.69], [4.289, 5.503, 11.248], [1.519, 4.578, 5.241], [0.909, 5.698, 12.876], [3.845, 8.034, 14.086], [5.845, 13.264, 8.487], [4.246, 3.729, 3.033], [14.449, 10.671, 2.865], [7.883, 1.393, 8.969], [7.715, 5.066, 10.009], [2.316, 2.456, 11.723], [3.534, 10.582, 8.106], [6.135, 6.53, 1.783], [13.522, 11.814, 14.34]], "Se": [[5.709, 9.168, 13.204], [7.937, 6.959, 0.305], [2.25, 3.022, 1.95], [6.474, 5.278, 12.067], [12.849, 8.884, 2.995], [3.191, 3.82, 9.961], [6.85, 14.544, 10.24], [0.54, 6.62, 10.726], [12.595, 13.492, 0.769], [3.326, 5.638, 13.502], [8.818, 3.008, 10.428], [4.164, 7.638, 10.262], [1.91, 9.155, 13.328], [5.976, 13.3, 3.949], [4.109, 11.222, 1.305], [13.328, 12.042, 6.172], [1.519, 0.393, 10.827], [11.815, 10.227, 13.747], [4.239, 2.073, 13.012], [6.351, 2.298, 7.38], [7.295, 12.886, 6.665], [0.395, 3.395, 12.852], [5.873, 4.202, 1.393], [3.793, 5.307, 4.774], [9.195, 7.442, 3.8], [12.128, 7.004, 6.214], [10.251, 13.19, 12.076], [14.731, 3.624, 8.424], [8.276, 1.596, 4.011], [1.404, 0.009, 14.755], [0.451, 10.861, 0.698], [3.985, 7.655, 1.543], [5.381, 11.164, 9.501], [1.216, 2.211, 5.599], [4.811, 1.739, 4.187], [9.35, 4.632, 6.332], [14.671, 12.262, 12.281], [9.674, 0.856, 7.507], [5.212, 0.129, 0.79], [0.961, 5.482, 7.393]], "Te": [[13.434, 7.918, 8.247], [12.032, 5.61, 13.939], [4.173, 8.487, 6.671], [7.031, 11.102, 2.972], [12.227, 3.805, 1.243], [9.679, 11.553, 3.74], [10.485, 0.331, 4.016], [0.644, 8.973, 6.217], [11.769, 5.168, 10.226], [9.655, 6.86, 9.93], [9.396, 0.444, 0.604], [1.872, 9.967, 3.863], [12.253, 3.769, 7.8], [9.864, 10.058, 6.071], [6.706, 7.126, 4.262], [12.185, 10.054, 9.508], [13.187, 12.897, 3.607], [2.887, 12.32, 6.247], [8.465, 11.364, 11.845], [9.326, 11.976, 7.965], [1.354, 10.419, 9.56], [10.688, 4.616, 4.072], [3.735, 14.519, 7.71], [12.36, 2.429, 4.402], [12.425, 13.94, 9.118], [8.96, 0.402, 12.718], [8.995, 8.916, 1.629], [6.213, 5.387, 7.91], [7.985, 11.643, 14.604], [14.27, 7.084, 14.552], [0.038, 5.576, 3.355], [9.566, 3.153, 0.7], [12.53, 1.491, 10.386], [13.077, 8.836, 12.048], [1.945, 13.87, 3.249], [14.78, 13.517, 7.617], [4.177, 12.822, 12.359], [6.733, 8.145, 7.72], [12.719, 0.731, 13.061]]}}, "structure_relaxed_by_dft": {"cubic_cell_side_angstrom": 14.901, "positions_angstrom": {"Ge": [[2.182, 8.469, 11.083], [5.49, 11.462, 14.234], [4.365, 13.444, 2.278], [0.211, 14.637, 12.725], [2.363, 1.43, 3.811], [3.615, 14.89, 13.959], [8.396, 2.389, 6.156], [13.975, 7.741, 4.749], [4.345, 5.498, 11.29], [1.483, 4.562, 5.313], [1.008, 5.763, 13.03], [3.942, 8.073, 14.169], [5.806, 13.291, 8.537], [4.209, 3.668, 3.112], [14.416, 10.82, 2.798], [7.858, 1.364, 8.915], [7.73, 5.027, 9.927], [2.321, 2.524, 11.806], [3.541, 10.596, 8.106], [6.099, 6.464, 1.849], [13.561, 11.949, 14.279]], "Se": [[5.904, 9.194, 13.479], [7.932, 6.792, 0.344], [2.173, 3.04, 2.03], [6.512, 4.989, 12.017], [12.912, 8.951, 2.963], [3.132, 3.889, 10.013], [6.891, 14.565, 10.261], [0.645, 6.652, 10.849], [12.676, 13.682, 0.621], [3.473, 5.679, 13.576], [9.022, 3.046, 10.132], [4.327, 7.679, 10.396], [2.046, 9.238, 13.376], [6.127, 13.413, 3.852], [4.145, 11.263, 1.314], [13.125, 12.201, 6.019], [1.548, 0.472, 10.864], [11.852, 10.342, 13.742], [4.291, 2.064, 13.0], [6.284, 2.253, 7.371], [7.191, 12.835, 6.681], [0.444, 3.467, 13.026], [5.89, 4.111, 1.53], [3.798, 5.232, 4.873], [9.171, 7.228, 3.853], [12.232, 7.212, 6.32], [10.304, 13.361, 11.996], [14.723, 3.71, 8.533], [8.208, 1.746, 3.881], [1.385, 0.05, 14.773], [0.4, 10.958, 0.635], [3.938, 7.616, 1.583], [5.356, 11.153, 9.561], [1.087, 2.208, 5.665], [4.69, 1.645, 4.273], [9.425, 4.547, 6.327], [14.796, 12.328, 12.262], [9.591, 0.742, 7.385], [5.182, 0.174, 0.814], [1.008, 5.51, 7.447]], "Te": [[13.654, 8.048, 8.277], [12.247, 5.649, 14.182], [4.054, 8.408, 6.758], [7.025, 11.057, 3.098], [12.389, 3.671, 1.3], [9.672, 11.39, 3.825], [10.12, 0.095, 3.928], [0.63, 9.274, 6.216], [11.729, 5.332, 10.119], [9.547, 6.941, 9.793], [9.286, 0.474, 0.499], [1.829, 10.106, 3.75], [12.295, 3.891, 7.74], [9.843, 10.075, 6.282], [6.658, 7.194, 4.316], [12.084, 9.943, 9.606], [13.161, 13.06, 3.512], [2.996, 12.324, 6.199], [8.487, 11.547, 11.878], [9.296, 12.156, 7.981], [1.339, 10.402, 9.568], [10.851, 4.322, 4.086], [3.638, 14.485, 7.795], [12.273, 1.985, 4.338], [12.628, 13.899, 9.328], [9.082, 0.591, 12.633], [9.02, 8.673, 1.722], [6.177, 5.306, 7.851], [8.091, 11.748, 14.635], [14.453, 7.174, 14.73], [0.101, 5.724, 3.423], [9.69, 3.149, 0.649], [12.614, 1.611, 10.253], [13.113, 8.847, 12.134], [1.939, 13.842, 3.259], [14.741, 13.402, 7.594], [4.245, 12.873, 12.417], [6.69, 8.081, 7.627], [12.767, 0.822, 12.947]]}}, "run_times": ["melt and quench on a learned NEP in LAMMPS, and an anneal on PET-MAD-S 1.6, 6 runs (100 atoms): 1,373 to 1,535 s each on 4 vCPUs (AMD EPYC).", "r²SCAN+rVV10 relaxation in VASP, 6 runs (100 atoms): 944 to 3,338 s each on 16 vCPUs (AMD EPYC).", "r²SCAN response to a field in VASP (100 atoms): 6,424 s on 16 vCPUs (AMD EPYC).", "r²SCAN+rVV10 force constants in VASP (100 atoms): 749 s on 16 vCPUs (AMD EPYC).", "r²SCAN+rVV10 elastic constants in VASP, 6 runs (100 atoms): 882 to 2,083 s each on 16 vCPUs (AMD EPYC, Intel Xeon).", "HSE06 levels in VASP, 4 runs (100 atoms): 167 to 243 s each on 16 vCPUs (AMD EPYC, Intel Xeon).", "r²SCAN optical spectrum in VASP, 4 runs (100 atoms): 486 to 995 s each on 16 vCPUs (AMD EPYC, Intel Xeon).", "r²SCAN response to a field in VASP, with no result, 3 runs: 77 to 13,904 s each on 16 vCPUs (AMD EPYC, Intel Xeon)."]}